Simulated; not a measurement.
{"formula": "BaCa2Sb2", "space_group": "P-3m1", "property": "surface energy and band edges", "of": {"face": "(1 0 -1 1)", "termination": "Ca, with Sb at 0.87 Å beneath it as cut"}, "method": {"name": "r²SCAN+rVV10 on a slab, with HSE06 for the band edges that are marked so", "program": "dft", "known_error": "In our tests on ten faces, ionisation energies were on average 0.4 eV off in HSE06 and 0.8 in r²SCAN, and up to 1.1 and 1.7 too low (MgO), and seven faces' affinities 0.3 and 0.4 eV off on average, and up to 0.9 and 1.2; the surface energy is untested."}, "notes": ["The cut breaks 4.1 Ba–Sb (3.64 Å) and 4.1 Ca–Sb (3.13 Å) bonds per nm², besides 8.2 Ba–Ca (4.24 Å) and 2.0 Ca–Ca (3.76 Å) contacts, for the two new faces together.", "The slab is bare and stoichiometric. A learned potential (PET-OMat) chose its cut and starting positions, from which r²SCAN+rVV10 relaxed it, with its middle held. A reconstruction may have been missed.", "The values leave out spin–orbit coupling.", "The remaining notes are on the crystal's structure and ground state.", "The gap in r²SCAN+rVV10 is typically 20 to 30% too narrow, by our tests."], "values": {"surface_energy_J_per_m2": 0.51, "ionisation_energy_eV": 3.62, "electron_affinity_eV": 2.15, "ionisation_energy_hse06_eV": 3.71, "electron_affinity_hse06_eV": 1.97, "gap_at_face_eV": 1.47, "tensile_surface_stress_averaged_over_directions_N_per_m": 0.5, "outer_atoms_move_out_from_slab_middle_A": {"Ca": -0.16}}, "structure": {"cell": {"a": 5.167, "c": 8.324}, "sites": [["Ba", "1a", 0, 0, 0], ["Ca", "2d", "1/3", "2/3", 0.3628], ["Sb", "2d", "1/3", "2/3", 0.7496]], "relaxed_in": "r²SCAN+rVV10", "starting_structure": "a calculated one, made by putting other elements into a structure from the Materials Project or the Crystallography Open Database and relaxing it with the learned potential PET-OMat", "slab": {"atoms": 30, "thickness_A": 23.6, "surface_cell": {"a": 5.17, "b": 9.8, "gamma": 74.7}}}, "ground_state": {"method": "r²SCAN+rVV10", "program": "dft", "energy_above_hull_meV_per_atom": 0, "magnetic_order": "none"}, "run_times": {"this_property": ["The learned potential PET-OMat, first guess at the structure, which DFT may not use (5 atoms): 11 s on 4 vCPUs (AMD EPYC).", "The learned potential PET-OMat, screening and relaxations of candidate slabs, 3 runs (at most 128 atoms): from 17 s (1 face) to 3.9 min (12 faces) on 16 vCPUs (AMD EPYC), summing to 4.9 min.", "r²SCAN+rVV10 relaxation in a fixed cell, 5 runs (cell with vacuum): from 9 s (15 atoms, 16 k-points, 2 steps) to 44 s (50 atoms, 4 k-points, 4 steps) on 16 vCPUs (AMD EPYC), summing to 2.0 min.", "r²SCAN+rVV10 relaxation in a fixed cell (10 atoms, 16 k-points, cell with vacuum, 4 steps): 21 s on 4 vCPUs (AMD EPYC).", "r²SCAN+rVV10 single point, 5 runs (cell with vacuum): from 15 s (20 atoms, 16 k-points) to 28 s (50 atoms, 6 k-points) on 16 vCPUs (AMD EPYC), summing to 96 s.", "r²SCAN+rVV10 single point, 7 runs: from 6 s (5 atoms, 48 k-points) to 31 s (20 atoms, 9 k-points, cell with vacuum) on 4 vCPUs (AMD EPYC), summing to 1.7 min.", "r²SCAN+rVV10 single point with band energies, 3 runs (cell with vacuum): from 7 s (15 atoms, 16 k-points, bands at 12 k-points) to 85 s (50 atoms, 6 k-points, bands at 17 k-points) on 16 vCPUs (AMD EPYC), summing to 2.1 min.", "r²SCAN+rVV10 single point with band energies, 2 runs (5 atoms, bands at 1 k-point): 7 s (48 k-points) and 9 s (108 k-points) on 4 vCPUs (AMD EPYC).", "HSE06 single point with band energies (5 atoms, 108 k-points, bands at 2 k-points): 17 s on 16 vCPUs (AMD EPYC).", "HSE06 single point, 3 runs (cell with vacuum): from 12 s (10 atoms, 9 k-points) to 96 s (30 atoms, 4 k-points) on 16 vCPUs (AMD EPYC), summing to 2.5 min.", "Together these used 3.8 vCPU-hours.", "These runs were for 3 cuts of its faces together."]}}